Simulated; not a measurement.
{"material": "amorphous Y₂Zr₂O₇ on Ge", "family": "amorphous insulators on silicon, germanium and other cubic channels", "design": {"channel": "Ge", "host": "Zr", "guest": "Y", "share": 0.5, "nitrogen": 0}, "what": "one periodic stack of amorphous Y₂Zr₂O₇ and Ge(001), with two interfaces", "formula": "Y22Zr22Ge88O93", "method": "A stack is periodic, with two abrupt interfaces on Ge(001), and has no native oxide, interlayer, hydrogen or fixed charge. The insulator has just enough extra anions to take the electrons of the faces' cut bonds. The insulator was melted and quenched between the faces by the learned potential PET-MAD, with every mass set to 25 u, under restraints that keep the channel whole, its back bonds free of anions, the anions apart and the film unpolarised. Then r²SCAN relaxed it for up to about eight steps at one k-point, with the channel's inner planes held, and lined up the two sides by the potentials at their atoms. The insulator's edges are medians over 6 cells of the glass alone, which PET-MAD quenched and r²SCAN relaxed. They are from PBE0 with 1/ε∞ of exact exchange, in one snapshot of PET-MAD's zero-point and 300 K vibrations. The channel's edges are HSE06's at r²SCAN's lattice, with the valence edge raised as spin–orbit coupling raises r²SCAN's. The code is our DFT code, but for the channel's lattice and spin–orbit shift and the glass's ε∞, which are VASP's.", "check_against_measurements": {"summary": "This method failed its check, against internal photoemission from one group on 12 channels and photoemission from seven groups on silicon. Between channels, a change in the insulator's conduction edge over the channel's valence edge was 0.68 eV off (root mean square), where 0.5 was allowed and predicting no change gives 0.70. A change of insulator was 0.69 eV off for electrons, against 0.64, and 0.87 for holes, against 0.92. Without silica, both were about twice as far off as predicting no change. Against internal photoemission, the conduction edges of insulators other than silica lay 0.5 eV too low on silicon, on average, and 0.5 eV too high on germanium. Barriers for holes were 0.7 eV too high on average, and Al₂O₃'s and HfO₂'s on silicon 0.9 to 2.3 eV too high. Nine of the alloy channels weren't compared, SiGe among them. The channel's gap, which the barrier for electrons subtracts, is unchecked, as are the density, the permittivity and the bonds.", "properties": {}}, "caveats": ["The potential feels no long-range field, and it sets where the ions near the interface end up, and so the interface's dipole. Melting eight pairs again in r²SCAN moved their mean barriers by up to 0.7 eV, and the standard errors leave that out.", "A stack has a gap if r²SCAN gives it over 0.3 eV at its one k-point. The others are averaged in, and the mean is unsound if they are the majority.", "By our own rule, a cell is partly crystallised if its cations' strongest Bragg peak is over half a perfect crystal's. Glassy ones have 0.15 to 0.4 of it, and some lie between.", "The hybrid's gaps of these glasses can miss those of real films by about 2 eV either way. Silica's is 9.9 eV against a measured 8.9 (Afanas'ev and Stesmans, 2000)."], "this_stack": {"electron_barrier_ev": 2.93, "hole_barrier_ev": 2.18, "r2scan_gap_at_one_k_point_ev": 0.835}, "mean_of_all_stacks": {"electron_barrier_ev": 2.474, "hole_barrier_ev": 2.634, "percent_with_a_gap": 100.0}, "partly_crystallised": false, "strongest_bragg_peak_of_the_cations": 0.191, "mean_atom_of_the_channel_faces": {"bonds_to_insulator_anions": 2.0, "bonds_to_insulator_cations": 0.0, "bonds_along_the_face": 0.0, "share_with_under_four_bonds": 0.0}, "largest_force_left_ev_angstrom": 0.079, "quench_ps": 13.8, "structure_from_learned_potential": {"lattice_angstrom": [[11.361, 0.0, 0.0], [0.0, 11.361, 0.0], [0.0, 0.0, 31.925]], "sites_fractional": [["Ge", 0.9706, 0.973, 0.4475], ["Ge", 0.2393, 0.2729, 0.438], ["Ge", 0.0127, 0.5198, 0.4461], ["Ge", 0.2343, 0.7312, 0.4531], ["Ge", 0.4882, 0.0317, 0.445], ["Ge", 0.7154, 0.2121, 0.4454], ["Ge", 0.4641, 0.4569, 0.444], ["Ge", 0.7654, 0.7681, 0.4432], ["Ge", 0.1114, 0.388, 0.3962], ["Ge", 0.3605, 0.1347, 0.3965], ["Ge", 0.1228, 0.8693, 0.4049], ["Ge", 0.3716, 0.6228, 0.4051], ["Ge", 0.617, 0.3639, 0.3995], ["Ge", 0.8646, 0.1128, 0.4013], ["Ge", 0.614, 0.8812, 0.4052], ["Ge", 0.8772, 0.6323, 0.3992], ["Ge", 0.992, 0.2459, 0.3574], ["Ge", 0.2439, 0.9943, 0.3572], ["Ge", 0.0038, 0.7513, 0.3556], ["Ge", 0.2502, 0.5047, 0.3558], ["Ge", 0.4963, 0.2467, 0.3533], ["Ge", 0.7415, 0.9936, 0.3561], ["Ge", 0.4977, 0.7486, 0.3595], ["Ge", 0.749, 0.4981, 0.3576], ["Ge", 0.125, 0.125, 0.3114], ["Ge", 0.375, 0.375, 0.3114], ["Ge", 0.125, 0.625, 0.3114], ["Ge", 0.375, 0.875, 0.3114], ["Ge", 0.625, 0.125, 0.3114], ["Ge", 0.875, 0.375, 0.3114], ["Ge", 0.625, 0.625, 0.3114], ["Ge", 0.875, 0.875, 0.3114], ["Ge", 0.0, 0.0, 0.2669], ["Ge", 0.25, 0.25, 0.2669], ["Ge", 0.0, 0.5, 0.2669], ["Ge", 0.25, 0.75, 0.2669], ["Ge", 0.5, 0.0, 0.2669], ["Ge", 0.75, 0.25, 0.2669], ["Ge", 0.5, 0.5, 0.2669], ["Ge", 0.75, 0.75, 0.2669], ["Ge", 0.125, 0.375, 0.2224], ["Ge", 0.375, 0.125, 0.2224], ["Ge", 0.125, 0.875, 0.2224], ["Ge", 0.375, 0.625, 0.2224], ["Ge", 0.625, 0.375, 0.2224], ["Ge", 0.875, 0.125, 0.2224], ["Ge", 0.625, 0.875, 0.2224], ["Ge", 0.875, 0.625, 0.2224], ["Ge", 0.0, 0.25, 0.1779], ["Ge", 0.25, 0.0, 0.1779], ["Ge", 0.0, 0.75, 0.1779], ["Ge", 0.25, 0.5, 0.1779], ["Ge", 0.5, 0.25, 0.1779], ["Ge", 0.75, 0.0, 0.1779], ["Ge", 0.5, 0.75, 0.1779], ["Ge", 0.75, 0.5, 0.1779], ["Ge", 0.125, 0.125, 0.1334], ["Ge", 0.375, 0.375, 0.1334], ["Ge", 0.125, 0.625, 0.1334], ["Ge", 0.375, 0.875, 0.1334], ["Ge", 0.625, 0.125, 0.1334], ["Ge", 0.875, 0.375, 0.1334], ["Ge", 0.625, 0.625, 0.1334], ["Ge", 0.875, 0.875, 0.1334], ["Ge", 0.0043, 0.9982, 0.0872], ["Ge", 0.2523, 0.2494, 0.0916], ["Ge", 0.9998, 0.502, 0.0877], ["Ge", 0.251, 0.7504, 0.0861], ["Ge", 0.5058, 0.9967, 0.0858], ["Ge", 0.7592, 0.2449, 0.0853], ["Ge", 0.5068, 0.4957, 0.0886], ["Ge", 0.7433, 0.7588, 0.0882], ["Ge", 0.1315, 0.3696, 0.0465], ["Ge", 0.3827, 0.1361, 0.0471], ["Ge", 0.124, 0.8745, 0.0397], ["Ge", 0.3895, 0.6281, 0.0447], ["Ge", 0.6382, 0.3773, 0.042], ["Ge", 0.8959, 0.1264, 0.0382], ["Ge", 0.6296, 0.8769, 0.0352], ["Ge", 0.8742, 0.6396, 0.0467], ["Ge", 0.0586, 0.2282, 0.9927], ["Ge", 0.2545, 0.0167, 0.0037], ["Ge", 0.9684, 0.7744, 0.9952], ["Ge", 0.2733, 0.485, 0.0061], ["Ge", 0.4845, 0.2795, 0.9999], ["Ge", 0.7777, 0.9983, 0.9925], ["Ge", 0.5298, 0.7099, 0.9917], ["Ge", 0.7543, 0.5204, 0.0006], ["O", 0.2059, 0.4129, 0.8049], ["O", 0.1766, 0.1288, 0.9723], ["O", 0.92, 0.5474, 0.7465], ["O", 0.4685, 0.0508, 0.6356], ["O", 0.9608, 0.1947, 0.6481], ["O", 0.5275, 0.9305, 0.5603], ["O", 0.4663, 0.7736, 0.7202], ["Y", 0.5244, 0.4499, 0.558], ["O", 0.2842, 0.5764, 0.8588], ["Zr", 0.8031, 0.181, 0.6134], ["O", 0.2636, 0.767, 0.505], ["Zr", 0.606, 0.1202, 0.9096], ["Y", 0.7457, 0.4817, 0.4859], ["O", 0.7235, 0.4932, 0.5498], ["O", 0.5228, 0.0057, 0.7084], ["O", 0.9064, 0.0741, 0.5709], ["Y", 0.872, 0.8744, 0.6778], ["O", 0.1463, 0.2171, 0.4765], ["O", 0.8215, 0.1946, 0.7903], ["Zr", 0.39, 0.9079, 0.6845], ["O", 0.73, 0.8177, 0.6283], ["Y", 0.3419, 0.8771, 0.5805], ["Zr", 0.888, 0.5317, 0.5756], ["O", 0.2248, 0.185, 0.6476], ["O", 0.0595, 0.3171, 0.9478], ["O", 0.6788, 0.2832, 0.643], ["Zr", 0.1407, 0.9418, 0.7454], ["O", 0.0011, 0.3731, 0.8184], ["Y", 0.3842, 0.5067, 0.9102], ["Zr", 0.6202, 0.9543, 0.6176], ["O", 0.3311, 0.5203, 0.5571], ["O", 0.0356, 0.999, 0.696], ["O", 0.7966, 0.9992, 0.7357], ["O", 0.3535, 0.3577, 0.4626], ["O", 0.1185, 0.1935, 0.5646], ["O", 0.1519, 0.9364, 0.5607], ["Y", 0.2413, 0.335, 0.7078], ["Zr", 0.3008, 0.7405, 0.831], ["Y", 0.3904, 0.4188, 0.8088], ["Zr", 0.3387, 0.5541, 0.6197], ["Y", 0.1279, 0.9518, 0.8494], ["O", 0.7666, 0.0381, 0.6495], ["O", 0.9711, 0.8362, 0.7614], ["O", 0.4834, 0.266, 0.5714], ["O", 0.8174, 0.5662, 0.6301], ["Y", 0.959, 0.218, 0.5261], ["O", 0.2956, 0.0321, 0.7255], ["Y", 0.8736, 0.9877, 0.8004], ["Zr", 0.3354, 0.6457, 0.7359], ["O", 0.2872, 0.8653, 0.88], ["Y", 0.63, 0.8915, 0.7459], ["O", 0.2103, 0.5318, 0.9578], ["O", 0.2499, 0.9164, 0.6401], ["O", 0.1225, 0.7332, 0.8516], ["O", 0.6643, 0.1005, 0.5769], ["O", 0.7153, 0.5622, 0.7931], ["Zr", 0.3909, 0.2065, 0.6275], ["Zr", 0.127, 0.2502, 0.8036], ["Y", 0.9357, 0.5141, 0.6827], ["O", 0.2367, 0.8856, 0.7975], ["O", 0.4528, 0.7172, 0.9432], ["O", 0.8682, 0.8662, 0.4697], ["O", 0.3461, 0.3467, 0.8788], ["O", 0.5739, 0.2775, 0.7636], ["O", 0.3998, 0.0291, 0.4906], ["Zr", 0.0307, 0.4958, 0.9445], ["O", 0.737, 0.0971, 0.953], ["Y", 0.2959, 0.1911, 0.9072], ["O", 0.2277, 0.8106, 0.7113], ["O", 0.7882, 0.2765, 0.4878], ["O", 0.4857, 0.8228, 0.6359], ["Zr", 0.6775, 0.8658, 0.8658], ["O", 0.5136, 0.7977, 0.8551], ["Y", 0.9202, 0.1636, 0.7164], ["O", 0.3485, 0.0844, 0.5683], ["O", 0.2712, 0.6237, 0.674], ["Zr", 0.514, 0.1005, 0.5424], ["Zr", 0.1048, 0.5494, 0.8267], ["Y", 0.2103, 0.0777, 0.5202], ["O", 0.6058, 0.9297, 0.9192], ["O", 0.938, 0.9038, 0.8598], ["O", 0.525, 0.5047, 0.8614], ["O", 0.6138, 0.505, 0.6946], ["O", 0.3433, 0.9473, 0.9666], ["O", 0.3127, 0.3856, 0.6333], ["Zr", 0.6552, 0.1735, 0.81], ["Zr", 0.6002, 0.6303, 0.8319], ["O", 0.0315, 0.5281, 0.8869], ["Zr", 0.8567, 0.7005, 0.7688], ["O", 0.2325, 0.706, 0.5985], ["O", 0.9636, 0.6848, 0.5504], ["O", 0.8609, 0.4745, 0.9645], ["O", 0.0667, 0.5002, 0.5869], ["Y", 0.6388, 0.6631, 0.6559], ["O", 0.5982, 0.1267, 0.4724], ["O", 0.2106, 0.6479, 0.7814], ["O", 0.3161, 0.2377, 0.7757], ["O", 0.7161, 0.0359, 0.8506], ["O", 0.5053, 0.2159, 0.9508], ["O", 0.4372, 0.0638, 0.894], ["O", 0.0162, 0.0252, 0.4967], ["O", 0.0573, 0.0529, 0.7907], ["O", 0.5473, 0.469, 0.49], ["O", 0.8093, 0.3382, 0.7179], ["Y", 0.0965, 0.0477, 0.6249], ["O", 0.3536, 0.4724, 0.7384], ["O", 0.5117, 0.5654, 0.6136], ["O", 0.3828, 0.3922, 0.9791], ["O", 0.008, 0.871, 0.6233], ["O", 0.713, 0.6676, 0.4785], ["O", 0.001, 0.687, 0.951], ["O", 0.0826, 0.2486, 0.7426], ["O", 0.6181, 0.244, 0.8646], ["Y", 0.0968, 0.3278, 0.6149], ["O", 0.129, 0.6119, 0.4674], ["Zr", 0.4383, 0.137, 0.7449], ["Y", 0.1583, 0.617, 0.5419], ["Y", 0.9435, 0.721, 0.8806], ["Zr", 0.6311, 0.3414, 0.6992], ["O", 0.1725, 0.145, 0.8583], ["O", 0.7486, 0.7498, 0.7151], ["Y", 0.8419, 0.4093, 0.7841], ["Zr", 0.1456, 0.7603, 0.6544], ["O", 0.8733, 0.8834, 0.9714], ["O", 0.7317, 0.824, 0.8016], ["O", 0.0914, 0.4141, 0.6759], ["O", 0.7386, 0.7049, 0.8751], ["O", 0.6379, 0.6023, 0.9758], ["O", 0.9471, 0.4663, 0.4925], ["O", 0.443, 0.6428, 0.7952], ["O", 0.9377, 0.6263, 0.8202], ["Y", 0.9668, 0.8855, 0.5549], ["O", 0.5453, 0.0483, 0.7873], ["Zr", 0.4258, 0.8881, 0.9152], ["O", 0.9998, 0.6993, 0.6793], ["O", 0.4446, 0.2487, 0.691], ["O", 0.9007, 0.3301, 0.5789]]}, "structure_after_r2scan": {"lattice_angstrom": [[11.361, 0.0, 0.0], [0.0, 11.361, 0.0], [0.0, 0.0, 31.925]], "sites_fractional": [["Ge", 0.9693, 0.9712, 0.4474], ["Ge", 0.2384, 0.2732, 0.439], ["Ge", 0.0083, 0.523, 0.4456], ["Ge", 0.2317, 0.7299, 0.4526], ["Ge", 0.4895, 0.0358, 0.4454], ["Ge", 0.7172, 0.2146, 0.4454], ["Ge", 0.4645, 0.4568, 0.4451], ["Ge", 0.7633, 0.7672, 0.4431], ["Ge", 0.1097, 0.3875, 0.3972], ["Ge", 0.36, 0.1358, 0.3972], ["Ge", 0.1225, 0.8699, 0.4051], ["Ge", 0.3715, 0.6221, 0.406], ["Ge", 0.616, 0.365, 0.3999], ["Ge", 0.8643, 0.1127, 0.4017], ["Ge", 0.6121, 0.8815, 0.4059], ["Ge", 0.8749, 0.635, 0.3982], ["Ge", 0.9923, 0.2461, 0.357], ["Ge", 0.245, 0.995, 0.3568], ["Ge", 0.0044, 0.7518, 0.3549], ["Ge", 0.2493, 0.5038, 0.3561], ["Ge", 0.4961, 0.2467, 0.3533], ["Ge", 0.7408, 0.9934, 0.3561], ["Ge", 0.497, 0.7482, 0.359], ["Ge", 0.7486, 0.498, 0.3571], ["Ge", 0.125, 0.125, 0.3114], ["Ge", 0.375, 0.375, 0.3114], ["Ge", 0.125, 0.625, 0.3114], ["Ge", 0.375, 0.875, 0.3114], ["Ge", 0.625, 0.125, 0.3114], ["Ge", 0.875, 0.375, 0.3114], ["Ge", 0.625, 0.625, 0.3114], ["Ge", 0.875, 0.875, 0.3114], ["Ge", 0.0, 0.0, 0.2669], ["Ge", 0.25, 0.25, 0.2669], ["Ge", 0.0, 0.5, 0.2669], ["Ge", 0.25, 0.75, 0.2669], ["Ge", 0.5, 0.0, 0.2669], ["Ge", 0.75, 0.25, 0.2669], ["Ge", 0.5, 0.5, 0.2669], ["Ge", 0.75, 0.75, 0.2669], ["Ge", 0.125, 0.375, 0.2224], ["Ge", 0.375, 0.125, 0.2224], ["Ge", 0.125, 0.875, 0.2224], ["Ge", 0.375, 0.625, 0.2224], ["Ge", 0.625, 0.375, 0.2224], ["Ge", 0.875, 0.125, 0.2224], ["Ge", 0.625, 0.875, 0.2224], ["Ge", 0.875, 0.625, 0.2224], ["Ge", 0.0, 0.25, 0.1779], ["Ge", 0.25, 0.0, 0.1779], ["Ge", 0.0, 0.75, 0.1779], ["Ge", 0.25, 0.5, 0.1779], ["Ge", 0.5, 0.25, 0.1779], ["Ge", 0.75, 0.0, 0.1779], ["Ge", 0.5, 0.75, 0.1779], ["Ge", 0.75, 0.5, 0.1779], ["Ge", 0.125, 0.125, 0.1334], ["Ge", 0.375, 0.375, 0.1334], ["Ge", 0.125, 0.625, 0.1334], ["Ge", 0.375, 0.875, 0.1334], ["Ge", 0.625, 0.125, 0.1334], ["Ge", 0.875, 0.375, 0.1334], ["Ge", 0.625, 0.625, 0.1334], ["Ge", 0.875, 0.875, 0.1334], ["Ge", 0.007, 0.9953, 0.0877], ["Ge", 0.2534, 0.2473, 0.0919], ["Ge", 0.9995, 0.502, 0.0888], ["Ge", 0.2509, 0.7493, 0.0868], ["Ge", 0.5042, 0.9979, 0.087], ["Ge", 0.7573, 0.246, 0.0864], ["Ge", 0.5065, 0.4941, 0.0889], ["Ge", 0.7433, 0.7593, 0.0893], ["Ge", 0.1305, 0.3695, 0.0483], ["Ge", 0.3794, 0.1311, 0.0463], ["Ge", 0.127, 0.872, 0.0386], ["Ge", 0.3851, 0.6238, 0.0456], ["Ge", 0.6353, 0.3745, 0.0415], ["Ge", 0.8907, 0.1222, 0.0416], ["Ge", 0.6293, 0.8801, 0.0372], ["Ge", 0.8718, 0.637, 0.0482], ["Ge", 0.0457, 0.2273, 0.9987], ["Ge", 0.2515, 0.0183, 0.0004], ["Ge", 0.9669, 0.7695, 0.9972], ["Ge", 0.2731, 0.4779, 0.0065], ["Ge", 0.484, 0.271, 0.9998], ["Ge", 0.7785, 0.9961, 0.9943], ["Ge", 0.5256, 0.7184, 0.9974], ["Ge", 0.7463, 0.5253, 0.0019], ["O", 0.2098, 0.3951, 0.8077], ["O", 0.1597, 0.1329, 0.977], ["O", 0.907, 0.5403, 0.7475], ["O", 0.4621, 0.0468, 0.6381], ["O", 0.9554, 0.1886, 0.6498], ["O", 0.5215, 0.9298, 0.5627], ["O", 0.4658, 0.7506, 0.7157], ["Y", 0.5238, 0.4503, 0.561], ["O", 0.267, 0.5685, 0.8624], ["Zr", 0.7995, 0.1763, 0.6143], ["O", 0.2612, 0.7668, 0.5044], ["Zr", 0.6188, 0.1185, 0.9092], ["Y", 0.7417, 0.4804, 0.4867], ["O", 0.7216, 0.49, 0.5504], ["O", 0.5154, 0.9883, 0.7096], ["O", 0.905, 0.0668, 0.5724], ["Y", 0.8609, 0.8652, 0.6792], ["O", 0.1497, 0.2171, 0.4787], ["O", 0.8146, 0.1883, 0.7915], ["Zr", 0.3794, 0.8957, 0.6858], ["O", 0.7079, 0.8119, 0.6365], ["Y", 0.3361, 0.8724, 0.5825], ["Zr", 0.8907, 0.5251, 0.5744], ["O", 0.2174, 0.1784, 0.6496], ["O", 0.0252, 0.3113, 0.9539], ["O", 0.6788, 0.2784, 0.6455], ["Zr", 0.1309, 0.9334, 0.7475], ["O", 0.002, 0.3607, 0.8184], ["Y", 0.3738, 0.4839, 0.9081], ["Zr", 0.6111, 0.9545, 0.6206], ["O", 0.3321, 0.5199, 0.5579], ["O", 0.0252, 0.9887, 0.6984], ["O", 0.7867, 0.9903, 0.738], ["O", 0.3531, 0.3584, 0.4627], ["O", 0.1148, 0.1866, 0.5661], ["O", 0.1491, 0.9334, 0.5622], ["Y", 0.2328, 0.3255, 0.7079], ["Zr", 0.2858, 0.7302, 0.833], ["Y", 0.3979, 0.388, 0.8066], ["Zr", 0.3269, 0.547, 0.6207], ["Y", 0.1161, 0.936, 0.8521], ["O", 0.7623, 0.033, 0.6505], ["O", 0.9648, 0.829, 0.7668], ["O", 0.4806, 0.2645, 0.5739], ["O", 0.8301, 0.5577, 0.6285], ["Y", 0.9561, 0.2085, 0.5272], ["O", 0.2893, 0.0215, 0.7276], ["Y", 0.8636, 0.9803, 0.8012], ["Zr", 0.3264, 0.6363, 0.7384], ["O", 0.2911, 0.8617, 0.8783], ["Y", 0.6226, 0.8815, 0.7499], ["O", 0.2046, 0.5156, 0.9586], ["O", 0.2398, 0.9107, 0.6424], ["O", 0.1085, 0.7342, 0.8554], ["O", 0.6609, 0.0977, 0.5785], ["O", 0.7079, 0.5609, 0.7959], ["Zr", 0.3825, 0.2016, 0.6279], ["Zr", 0.1283, 0.2331, 0.8049], ["Y", 0.9276, 0.5094, 0.6838], ["O", 0.2213, 0.8742, 0.7992], ["O", 0.4458, 0.7451, 0.9516], ["O", 0.8681, 0.8638, 0.469], ["O", 0.3474, 0.3248, 0.8785], ["O", 0.5589, 0.2781, 0.768], ["O", 0.4019, 0.0328, 0.4914], ["Zr", 0.0216, 0.4877, 0.9475], ["O", 0.7462, 0.0986, 0.9552], ["Y", 0.3053, 0.1621, 0.9066], ["O", 0.2226, 0.802, 0.7139], ["O", 0.7902, 0.2764, 0.488], ["O", 0.4678, 0.8181, 0.6355], ["Zr", 0.7056, 0.8605, 0.8729], ["O", 0.5289, 0.7975, 0.8622], ["Y", 0.9129, 0.1577, 0.7177], ["O", 0.3455, 0.0834, 0.5705], ["O", 0.2601, 0.6144, 0.676], ["Zr", 0.5106, 0.0992, 0.5441], ["Zr", 0.1027, 0.5269, 0.8282], ["Y", 0.2095, 0.0749, 0.5216], ["O", 0.6191, 0.9292, 0.9231], ["O", 0.9004, 0.8839, 0.8651], ["O", 0.5093, 0.5045, 0.8587], ["O", 0.6151, 0.4993, 0.6972], ["O", 0.3285, 0.9868, 0.9543], ["O", 0.3031, 0.3776, 0.6346], ["Zr", 0.6499, 0.1698, 0.8111], ["Zr", 0.5939, 0.6354, 0.8342], ["O", 0.028, 0.5124, 0.8895], ["Zr", 0.8491, 0.6917, 0.7719], ["O", 0.2242, 0.701, 0.5999], ["O", 0.9673, 0.6813, 0.5509], ["O", 0.8461, 0.4839, 0.9633], ["O", 0.0709, 0.4897, 0.5844], ["Y", 0.6022, 0.6705, 0.6651], ["O", 0.6015, 0.1277, 0.4718], ["O", 0.1987, 0.6318, 0.7839], ["O", 0.3115, 0.22, 0.7779], ["O", 0.7096, 0.0338, 0.8519], ["O", 0.5067, 0.206, 0.9512], ["O", 0.4578, 0.0592, 0.8881], ["O", 0.0164, 0.0221, 0.4966], ["O", 0.0482, 0.0426, 0.7946], ["O", 0.5442, 0.4673, 0.4919], ["O", 0.8012, 0.329, 0.7217], ["Y", 0.087, 0.0412, 0.6265], ["O", 0.3505, 0.4642, 0.7412], ["O", 0.4999, 0.5583, 0.6187], ["O", 0.384, 0.3862, 0.9805], ["O", 0.9996, 0.8631, 0.6243], ["O", 0.7124, 0.6667, 0.4786], ["O", 0.9996, 0.6803, 0.9535], ["O", 0.0818, 0.232, 0.744], ["O", 0.6251, 0.2471, 0.8656], ["Y", 0.0893, 0.321, 0.6159], ["O", 0.1276, 0.6109, 0.4667], ["Zr", 0.4327, 0.1248, 0.7445], ["Y", 0.1584, 0.6131, 0.5415], ["Y", 0.9364, 0.6964, 0.8823], ["Zr", 0.6268, 0.3358, 0.7011], ["O", 0.1729, 0.1269, 0.86], ["O", 0.7418, 0.7431, 0.7201], ["Y", 0.8373, 0.406, 0.7876], ["Zr", 0.1373, 0.7542, 0.656], ["O", 0.8726, 0.8795, 0.9743], ["O", 0.7247, 0.8161, 0.8055], ["O", 0.0825, 0.4058, 0.6779], ["O", 0.736, 0.6865, 0.8774], ["O", 0.6305, 0.612, 0.9794], ["O", 0.9429, 0.4703, 0.4918], ["O", 0.4321, 0.666, 0.7967], ["O", 0.9342, 0.6036, 0.8217], ["Y", 0.9668, 0.8792, 0.5554], ["O", 0.5424, 0.0439, 0.7869], ["Zr", 0.4384, 0.8868, 0.9107], ["O", 0.9929, 0.6957, 0.6825], ["O", 0.4404, 0.2408, 0.6925], ["O", 0.8983, 0.3217, 0.5795]]}, "definitions": "The barrier for holes is the channel's valence edge less the insulator's, and that for electrons is the insulator's conduction edge less the channel's. By our own rule, the glass's valence edge passes over one filled level for every 20 anions, which in oxides usually puts it 0.2 to 0.7 eV under the highest, and with nitrogen can put it further. Its conduction edge passes over up to as many empty levels that are spread over fewer than ten atoms.", "run_times": ["r²SCAN and HSE06 on the channel's crystal in our DFT code (8 atoms): 44 s on 16 vCPUs (Intel Xeon).", "melt, quench and vibrations of the glass with PET-MAD, 6 runs (99 atoms): 1,968 to 2,516 s each on 4 vCPUs (AMD EPYC).", "r²SCAN relaxation of the glass in our DFT code, 6 runs (99 atoms): 97 to 996 s each on 16 vCPUs (AMD EPYC, Intel Xeon).", "levels of the glass in our DFT code, once with HSE06 and twice with dielectric-dependent PBE0, 6 runs (99 atoms): 216 to 471 s each on 16 vCPUs (AMD EPYC, Intel Xeon).", "melt and quench of the insulator on the channel with PET-MAD, 10 runs (225 atoms): 667 to 1,393 s each on 16 vCPUs (AMD EPYC, Intel Xeon).", "r²SCAN relaxation of the stack in our DFT code, 10 runs (225 atoms): 245 to 589 s each on 16 vCPUs (AMD EPYC, Intel Xeon)."]}